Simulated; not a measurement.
{"formula": "SrPtIrO6", "space_group": "P312", "property": "effective masses", "method": {"name": "r²SCAN without spin–orbit coupling or phonons, as the bare bands' conductivity masses, averaged over each edge's carriers at 300 K", "program": "The DFT code and BoltzTraP2 26.3.1", "known_error": "We have no test on magnets or on bands as narrow as its electrons' and holes', whose masses depend strongly on the functional, and whose real carriers often hop as small polarons."}, "notes": ["A carrier's mass is the harmonic mean over directions.", "The distance to the next band is the least at one k-point, among the states within 0.1 eV of the edge.", "Spin–orbit coupling on its heavy atoms can change the masses markedly.", "The moments are held in their order, which a real crystal may have lost at 300 K. Another order, even of nearly the same energy, can halve or double a heavy mass.", "Values are capped at 50 mₑ. A heavier mass is only rough, and the interpolation's noise can make it far too light.", "The remaining notes are on the crystal's structure and ground state.", "The magnetic orders were compared without spin–orbit coupling, which is strong on Ir, and can change which is lowest.", "r²SCAN can choose the wrong magnetic order, or give one to a crystal that really has none."], "caution": "Some of these results are doubtful; see the notes after them.", "structure": {"cell": {"a": 5.242, "c": 5.329}, "sites": [["Sr", "1a", 0, 0, 0], ["Pt", "1d", "1/3", "2/3", 0.5], ["Ir", "1f", "2/3", "1/3", 0.5], ["O", "6l", 0.3734, 0.0083, 0.6988]], "relaxed_in": "r²SCAN", "starting_structure": "a calculated one from the Alexandria database"}, "values": {"electron_mass_mₑ": 7.2, "electron_masses_by_direction_mₑ": {"in the ab plane": 4.8, "along c": "over 50"}, "electron_density_of_states_mass_mₑ": 6.2, "effective_density_of_conduction_states_at_300_K_per_cm3": 3.9e+20, "distance_to_the_next_conduction_band_of_its_spin_eV": 0.24, "hole_mass_mₑ": 3.4, "hole_masses_by_direction_mₑ": {"in the ab plane": 2.4, "along c": 16}, "hole_density_of_states_mass_mₑ": 6.4, "effective_density_of_valence_states_at_300_K_per_cm3": 4e+20, "distance_to_the_next_valence_band_of_its_spin_eV": 0.1}, "ground_state": {"method": "r²SCAN", "program": "dft", "energy_above_hull_meV_per_atom": 0, "magnetic_order": "antiferromagnetic"}, "notes_on_the_results": {"notes": ["Electrons: 4.82 mₑ in the ab plane and 3700 along c, with a harmonic mean of 7.23. Their density-of-states mass, with all bands and valleys, is 6.24 mₑ. At the edge's own wavevector, the next band of its spin lies 0.31 eV higher. Among the states within 0.1 eV of the edge, that vertical distance falls to about 0.24 eV.", "The gap of these bands, 0.50 eV, is well under HSE06's, 1.41, but HSE06 can overstate the gaps of such compounds, so either may be the nearer.", "The real crystal may be a metal, without these band edges.", "The magnetic cell is twice as large as the crystal's primitive cell. That folds the bands, so the next band can be the same one, brought from another wavevector.", "The remaining notes are on the crystal's structure and ground state.", "Without a U, the gap in r²SCAN of a compound with moments on an open d shell can be several times too narrow."]}, "run_times": {"this_property": ["r²SCAN single point with band energies, 4 runs (18 atoms, 196 k-points, spin-polarised): from 22 s (bands at 35 k-points) to 72 s (bands at 320 k-points) on 16 vCPUs (AMD EPYC), summing to 3.3 min.", "BoltzTraP2, band interpolation and Boltzmann transport (18 atoms, 14 bands, 169 irreducible k-points): 7 s on 4 vCPUs (AMD EPYC).", "Together these used 53 vCPU-minutes."]}}